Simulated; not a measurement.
{"formula": "GaRhO3", "space_group": "R-3", "property": "band gap", "method": {"name": "HSE06, without phonons or spin–orbit coupling, but for the values that name the coupling", "program": "dft", "known_error": "In our tests on 13 compounds of Ru, Rh or Os without moments, to which it gave under 2.3 eV, HSE06's gap was always wider than the measured one, by 0.35 eV on average."}, "notes": ["If this gap lies between the filled and the empty d levels of Rh, excitations within that shell can absorb light far below it.", "HSE06's band edges were sought on its k-mesh, at points where the ground state's bands lie at or near their edges, and where its own levels pointed to a narrower gap. So a place that symmetry doesn't fix is usually taken from those bands, and is only rough.", "Coordinates of k are in the reciprocal axes of the conventional cell."], "values": {"band_gap_eV": 3.35, "gap_type": "indirect", "valence_top_at": "near k = (0.65, −0.4, 0.76)", "conduction_bottom_at": "near k = (0.44, −0.29, 1.07)", "least_direct_gap_eV": 3.39, "least_direct_gap_at": "near k = (0.44, −0.29, 1.07)", "band_gap_with_spin_orbit_eV": 3.34}, "structure": {"cell": {"a": 5.081, "c": 13.67}, "sites": [["Ga", "6c", 0, 0, 0.1418], ["Rh", "6c", 0, 0, 0.345], ["O", "18f", 0.0027, 0.3031, 0.7531]], "relaxed_in": "r²SCAN", "starting_structure": "a calculated one from the Alexandria database"}, "ground_state": {"method": "r²SCAN", "program": "dft", "energy_above_hull_meV_per_atom": 70, "band_gap_eV": 1.77, "magnetic_order": "none"}, "notes_on_the_results": {"notes": ["At their nearest, the two edges' k-points lie 0.29 Å⁻¹ apart.", "The gap with spin–orbit coupling is HSE06's, less the 0.01 eV that the coupling takes from the gap in r²SCAN on this structure.", "The remaining notes are on the crystal's structure and ground state.", "The crystal lies 70 meV per atom above another structure of this formula, one from our own calculations in space group P6_3/mmc."]}, "run_times": {"this_property": ["HSE06 single point with band energies (10 atoms, 98 k-points, bands at 6 k-points): 16 s on 16 vCPUs (AMD EPYC).", "r²SCAN+SOC single point with band energies (10 atoms, 98 k-points, with a search for the band edges over many further k-points): 10 s on 16 vCPUs (AMD EPYC).", "Together these used 6.9 vCPU-minutes.", "Of these, the runs added for a study of the band edges with spin–orbit coupling (methods run: r²SCAN+SOC) used 2.7 vCPU-minutes.", "A calculation may also rest on runs that weren't added for it."]}}